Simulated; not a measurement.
{"molecule": "GeH3Me", "what": "How methylgermane ionises, takes up an electron and breaks into ions, in the gas", "formula": "CH6Ge", "ligands": {"Me": "methyl"}, "about": "Each species is calculated as one molecule in vacuum, in its lowest form found. Molecules are chosen to fill series, and some have never been made.", "series": ["The ions of MH3Me, in the gas", "The ions of GeMeX3, in the gas", "The ions of GeH3X, in the gas", "The ions of GeHₙMe, in the gas", "The ions of GeH₄₋ₙMeₙ, in the gas", "Ions by the loss of H from MH3Me, in the gas", "Ions by the loss of X from GeMeX3, in the gas", "Ions by the loss of H from GeH3X, in the gas", "Ions by the loss of H from GeHₙMe, in the gas", "Ions by the loss of H from GeH₄₋ₙMeₙ, in the gas", "Ions by the loss of Me from MH3Me, in the gas", "Ions by the loss of Me from GeMeX3, in the gas", "Ions by the loss of X from GeH3X, in the gas", "Ions by the loss of Me from GeHₙMe, in the gas", "Ions by the loss of Me from GeH₄₋ₙMeₙ, in the gas"], "method": {"program": "PySCF 2.15.1, with density fitting. Our own code converges most of its orbitals, by direct minimisation, moves the atoms, and does some of its sums in a faster order.", "structures": "Relaxed in ωB97X-D3(BJ) and def2-TZVP (def2-SVP on C and H past 12 atoms), with core potentials beyond Kr, and with diffuse s and p functions for an anion. Differences of its forces gave the harmonic vibrations. Hirshfeld's charges and spins rest on spherical, spin-restricted Hartree–Fock atoms in their ground configurations, with fractional fillings.", "search": "A neutral's shapes, conformers and spins were searched with the learned potential OrbMol-v2, and then with DFT. Each ion was relaxed in its likely spins, first in def2-SVP, from the neutral's structure, from forms that the potential proposed and, with up to 8 atoms, from stretched and bent ones. It's the lowest form that any start reached, even if its bonds changed. Other isomers weren't searched for, and may lie lower. For GeH3Me⁺, a low form with other bonds that the search had passed over was then tried in ωB97M-V. Whatever its spin, such a further form is given only if, with the shared terms, it's over 0.05 eV below the first in ωB97M-V, and below it in another functional too.", "energies": "Differences of single points on those structures, with all electrons and scalar relativity (X2C), in x2c-TZVPPall with diffuse s, p and d functions (on H, x2c-TZVPall with a diffuse s). Each electronic state is the lowest found in ωB97X-D3(BJ), and the other methods start from it. Open shells are unrestricted, and so is a singlet where that was found to lower it. The main method is ωB97M-V, whose VV10 term is added after convergence, and B2GP-PLYP is a double hybrid. Each species has the spin that is lowest in ωB97M-V, unless all three other functionals put another lower. PBE0, and r²SCAN more so, tend to spread a hole or an extra electron too widely, which makes such ions too stable. An anion counts only if it holds its electron, in ωB97M-V and at its own structure, since the energy of one that doesn't depends on the basis.", "CCSD(T)": "On BHandHLYP's determinant of the same state, in x2c-QZVPPall with diffuse s to f functions (on H, x2c-TZVPPall with diffuse s and p). The empty orbitals are cut to the natural ones with fillings over about 10⁻⁴, and MP2 adds the rest. The valence is correlated, with the outer core of groups 1 to 12 and the filled d shell of groups 13 and 14. It isn't extrapolated to a complete basis.", "shared_terms": "Every method's value includes the same spin–orbit shift, from two-component X2C with Boettger's screening, in a split-valence basis, with 30% exact and 70% non-collinear Slater exchange, whose spin part is scaled where a transition metal's spin would otherwise change. In tests that scaling itself lowered a state by up to 0.14 eV (2% of an ionisation energy), and which states had it isn't recorded. The shift can also miss much of a degenerate level's lowering, which matters most in small radicals of heavy metals. Adiabatic values and thresholds are for 0 K, with the same unscaled zero-point energies. Vertical ones have none. An affinity is positive where the anion lies below the neutral.", "neutrals_whose_search_was_refined_in_PBE0-D3(BJ)_in_dft": ["GeH3Me", "GeH2Me", "GeH3", "CH3"]}, "checks_against_measurements": ["On 58 measured vertical ionisation energies of main-group molecules (all closed-shell, and mostly halides, hydrides and organics), ωB97M-V is off by a mean of 0.14 eV (1.3%), which passes the limit of 3% that was set beforehand, as do its trends. It had no case like this one, so this counts as unchecked.", "On 34 measured adiabatic ionisation energies of main-group molecules (mostly small hydrides, halides and alkyls, and none of Ga, In, Sn or Zn), ωB97M-V is off by a mean of 0.16 eV (1.6%), which passes the limit of 3% that was set beforehand, as do its trends. It had no case like this one, so this counts as unchecked.", "On 16 measured thresholds of dissociative ionisation (of halomethanes, three hydrides and three carbonyls), ωB97M-V is off by a mean of 0.25 eV (2.1%), which passes the limit of 3% that was set beforehand, as do its trends. It had no case like this one, so this counts as unchecked.", "Vertical affinities and the other thresholds have no check of their own."], "check_of_the_search": "120 of these molecules, of up to 25 atoms, were drawn at random and calculated again from other starts, with twice the search. Of 63 main-group ones, 59 kept their ionisation energies and adiabatic affinity within 0.05 eV (about 0.5% of an ionisation energy), and in 1 a value changed by over 0.2 eV or only one search found the ion. Of 57 with a transition metal, 54 kept their ionisation energies and adiabatic affinity within 0.05 eV (about 0.5% of an ionisation energy), and in none a value changed by over 0.2 eV or only one search found the ion.", "check_in_a_second_code": "Psi4 1.11 repeated ωB97M-V's single points for 56 small molecules drawn at random, from its own first guess and with no search for the electronic state. Of 99 adiabatic ionisation energies and affinities, 88 agree within 0.02 eV (about 0.2% of an ionisation energy, or 1% of an affinity), and 9 differ by over 0.1 eV. In 8 of those Psi4's total energies are the higher, as they would be if it stopped in a higher state. The median difference is 0.3 meV. ", "ionisation": {"vertical_ionisation_energy": {"eV": {"ωB97M-V": 11.25, "PBE0-D3(BJ)": 11.14, "r²SCAN-D4": 11.06, "B2GP-PLYP-D3(BJ)": 11.24, "CCSD(T)": 11.33}, "agreement": "They agree on its sign, and span 0.27 eV (2% of ωB97M-V's).", "of_which_eV": {"spin–orbit": -0.02}}, "adiabatic_ionisation_energy": {"the_ion_is": "loosely held pieces", "eV": {"ωB97M-V": 9.62, "PBE0-D3(BJ)": 9.62, "r²SCAN-D4": 9.63, "B2GP-PLYP-D3(BJ)": 9.66, "CCSD(T)": 9.83}, "agreement": "They agree on its sign, and span 0.21 eV (2% of ωB97M-V's).", "of_which_eV": {"zero-point": -0.09, "spin–orbit": 0.0}}, "the_ion's_relaxation_from_the_neutral's_structure_in_ωB97M-V_eV": -1.57, "the_orbital_that_is_emptied_in_ωB97M-V": {"percent_on": {"C 2p": 50, "Ge 4p": 26, "H 1s": 20}, "rms_radius_Å": 1.6, "without_that_electron_it_is_a": "doublet"}, "notes": ["GeH3Me⁺ has 2 stretched or broken Ge–H bonds (2.13, 2.18 Å) and 1 new H–H contact at a bonding distance (0.77 Å). Without the long bonds, its pieces are CH4Ge (Hirshfeld charge +0.80) and H2 (Hirshfeld charge +0.20).", "A spectrum is unlikely to show the adiabatic value, since that form is so unlike the neutral, and a barrier may lie between them.", "In the search's def2-SVP, the lowest form with the neutral's bonds is a doublet 0.2 eV higher, which may not be a minimum."]}, "attachment": {"notes": ["At the neutral's structure, GeH3Me⁻ isn't bound in these calculations, so no vertical affinity is given.", "No form of GeH3Me⁻ was found that holds its electron and lies less than 1 eV above GeH3Me, in ωB97X-D3(BJ) and without zero-point energy."]}, "breaking": {"a_threshold_is": "The least energy that an electron has to bring, for two parts at rest in their lowest forms. An ion can appear later than that, since no barrier or rate of breaking is calculated, and attachment happens only at the molecule's resonances, which aren't calculated either. A negative threshold means that the step gives out energy. To break a bond into neutrals or an ion pair, an electron usually has to excite the molecule first, which can take several eV more than the energy given. Only the breaks that are listed were calculated, and another, such as one within a ligand or the loss of H2 or HX, may need less.", "breaks": [{"parts": [{"species": "GeH2Me", "name": "dihydrido(methyl)germanium", "spins": {"GeH2Me": "doublet", "GeH2Me⁺": "singlet", "GeH2Me⁻": "singlet"}, "in_ωB97M-V_eV": {"adiabatic ionisation energy": 7.24, "adiabatic electron affinity": 1.41}}, {"species": "H", "name": "hydrogen atom", "spins": {"H": "doublet", "H⁺": "singlet", "H⁻": "singlet"}, "in_ωB97M-V_eV": {"adiabatic ionisation energy": 13.45, "adiabatic electron affinity": 0.76}}], "thresholds": [{"bond dissociation energy at 0 K": "GeH3Me → GeH2Me + H", "eV": {"ωB97M-V": 3.57, "PBE0-D3(BJ)": 3.47, "r²SCAN-D4": 3.48, "B2GP-PLYP-D3(BJ)": 3.54, "CCSD(T)": 3.63}, "agreement": "They agree on its sign, and span 0.16 eV (4% of ωB97M-V's).", "of_which_eV": {"zero-point": -0.26, "spin–orbit": 0.0}}, {"dissociative ionisation": "e⁻ + GeH3Me → GeH2Me⁺ + H + 2 e⁻", "eV": {"ωB97M-V": 10.81, "PBE0-D3(BJ)": 10.78, "r²SCAN-D4": 10.92, "B2GP-PLYP-D3(BJ)": 10.78, "CCSD(T)": 10.95}, "agreement": "They agree on its sign, and span 0.17 eV (2% of ωB97M-V's).", "of_which_eV": {"zero-point": -0.25, "spin–orbit": 0.0}, "dissociation_energy_of_GeH3Me⁺_into_these_in_ωB97M-V_eV": 1.18}, {"dissociative ionisation": "e⁻ + GeH3Me → GeH2Me + H⁺ + 2 e⁻", "eV": {"ωB97M-V": 17.02, "PBE0-D3(BJ)": 17.1, "r²SCAN-D4": 17.09, "B2GP-PLYP-D3(BJ)": 17.11, "CCSD(T)": 17.23}, "agreement": "They agree on its sign, and span 0.21 eV (1% of ωB97M-V's).", "of_which_eV": {"zero-point": -0.26, "spin–orbit": 0.0}, "dissociation_energy_of_GeH3Me⁺_into_these_in_ωB97M-V_eV": 7.4}, {"dissociative attachment": "e⁻ + GeH3Me → GeH2Me⁻ + H", "eV": {"ωB97M-V": 2.16, "PBE0-D3(BJ)": 2.14, "r²SCAN-D4": 2.14, "B2GP-PLYP-D3(BJ)": 2.21, "CCSD(T)": 2.22}, "agreement": "They agree on its sign, and span 0.08 eV (4% of ωB97M-V's).", "of_which_eV": {"zero-point": -0.32, "spin–orbit": 0.0}}, {"dissociative attachment": "e⁻ + GeH3Me → GeH2Me + H⁻", "eV": {"ωB97M-V": 2.81, "PBE0-D3(BJ)": 2.88, "r²SCAN-D4": 2.8, "B2GP-PLYP-D3(BJ)": 3.03, "CCSD(T)": 2.91}, "agreement": "They agree on its sign, and span 0.23 eV (8% of ωB97M-V's).", "of_which_eV": {"zero-point": -0.26, "spin–orbit": 0.0}}, {"ion pair": "e⁻ + GeH3Me → GeH2Me⁺ + H⁻ + e⁻", "eV": {"ωB97M-V": 10.04, "PBE0-D3(BJ)": 10.2, "r²SCAN-D4": 10.24, "B2GP-PLYP-D3(BJ)": 10.27, "CCSD(T)": 10.23}, "agreement": "They agree on its sign, and span 0.23 eV (2% of ωB97M-V's).", "of_which_eV": {"zero-point": -0.25, "spin–orbit": 0.0}}]}, {"parts": [{"species": "GeH3", "name": "germyl radical", "spins": {"GeH3": "doublet", "GeH3⁺": "singlet", "GeH3⁻": "singlet"}, "in_ωB97M-V_eV": {"adiabatic ionisation energy": 7.9, "adiabatic electron affinity": 1.63}}, {"species": "CH3", "name": "methyl radical", "spins": {"CH3": "doublet", "CH3⁺": "singlet", "CH3⁻": "singlet"}, "in_ωB97M-V_eV": {"adiabatic ionisation energy": 9.74, "adiabatic electron affinity": 0.05}}], "thresholds": [{"bond dissociation energy at 0 K": "GeH3Me → GeH3 + CH3", "eV": {"ωB97M-V": 3.31, "PBE0-D3(BJ)": 3.24, "r²SCAN-D4": 3.06, "B2GP-PLYP-D3(BJ)": 3.28, "CCSD(T)": 3.32}, "agreement": "They agree on its sign, and span 0.26 eV (8% of ωB97M-V's).", "of_which_eV": {"zero-point": -0.27, "spin–orbit": 0.0}}, {"dissociative ionisation": "e⁻ + GeH3Me → GeH3⁺ + CH3 + 2 e⁻", "eV": {"ωB97M-V": 11.2, "PBE0-D3(BJ)": 11.25, "r²SCAN-D4": 11.22, "B2GP-PLYP-D3(BJ)": 11.18, "CCSD(T)": 11.3}, "agreement": "They agree on its sign, and span 0.12 eV (1% of ωB97M-V's).", "of_which_eV": {"zero-point": -0.24, "spin–orbit": 0.0}, "dissociation_energy_of_GeH3Me⁺_into_these_in_ωB97M-V_eV": 1.58}, {"dissociative ionisation": "e⁻ + GeH3Me → GeH3 + CH3⁺ + 2 e⁻", "eV": {"ωB97M-V": 13.04, "PBE0-D3(BJ)": 13.23, "r²SCAN-D4": 13.21, "B2GP-PLYP-D3(BJ)": 13.06, "CCSD(T)": 13.13}, "agreement": "They agree on its sign, and span 0.19 eV (1% of ωB97M-V's).", "of_which_eV": {"zero-point": -0.22, "spin–orbit": 0.0}, "dissociation_energy_of_GeH3Me⁺_into_these_in_ωB97M-V_eV": 3.42}, {"dissociative attachment": "e⁻ + GeH3Me → GeH3⁻ + CH3", "eV": {"ωB97M-V": 1.68, "PBE0-D3(BJ)": 1.67, "r²SCAN-D4": 1.48, "B2GP-PLYP-D3(BJ)": 1.76, "CCSD(T)": 1.71}, "agreement": "They agree on its sign, and span 0.28 eV (17% of ωB97M-V's).", "of_which_eV": {"zero-point": -0.32, "spin–orbit": 0.0}}, {"dissociative attachment": "e⁻ + GeH3Me → GeH3 + CH3⁻", "eV": {"ωB97M-V": 3.25, "PBE0-D3(BJ)": 3.32, "r²SCAN-D4": 3.19, "B2GP-PLYP-D3(BJ)": 3.33, "CCSD(T)": 3.27}, "agreement": "They agree on its sign, and span 0.14 eV (4% of ωB97M-V's).", "of_which_eV": {"zero-point": -0.3, "spin–orbit": 0.0}}, {"ion pair": "e⁻ + GeH3Me → GeH3⁺ + CH3⁻ + e⁻", "eV": {"ωB97M-V": 11.15, "PBE0-D3(BJ)": 11.33, "r²SCAN-D4": 11.35, "B2GP-PLYP-D3(BJ)": 11.23, "CCSD(T)": 11.24}, "agreement": "They agree on its sign, and span 0.20 eV (2% of ωB97M-V's).", "of_which_eV": {"zero-point": -0.27, "spin–orbit": 0.0}}]}], "notes": ["In ωB97M-V the lowest dissociative ionisation here is e⁻ + GeH3Me → GeH2Me⁺ + H + 2 e⁻, at 10.81 eV. It's the lowest in the other methods too.", "In ωB97M-V the lowest dissociative attachment here is e⁻ + GeH3Me → GeH3⁻ + CH3, at 1.68 eV. It's the lowest in the other methods too."]}, "structures": [{"species": "GeH3Me", "spin": "singlet", "in_ωB97X-D3(BJ)": {"parts": [{"part": "Ge", "count": 1, "Hirshfeld_charge_e": 0.28}, {"part": "H", "count": 3, "distances_Å": {"Ge–H": 1.537}, "Hirshfeld_charge_e": -0.07}, {"part": "Me", "count": 1, "distances_Å": {"Ge–C": 1.952}, "Hirshfeld_charge_e": -0.08}], "angles_degrees": {"C–Ge–H": [110], "H–Ge–H": [109]}, "zero_point_energy_eV": 1.635, "harmonic_wavenumbers_cm⁻¹": "169 500 500 622 860 860 865 916 916 1294 1475 1475 2172 2173 2179 3076 3163 3163", "atoms_Å": "Ge 0.000 0.000 0.000; H -1.315 -0.690 -0.394; H 0.529 -0.653 1.286; H 1.026 -0.229 -1.121; C -0.289 1.911 0.276; H -1.019 2.073 1.070; H 0.645 2.399 0.557; H -0.661 2.374 -0.639"}}, {"species": "GeH3Me⁺", "spin": "doublet", "⟨S²⟩_in_ωB97M-V": 0.75, "starts_relaxed": {"by the learned potential": 20, "by DFT": 9}, "in_ωB97X-D3(BJ)": {"parts": [{"part": "Ge", "count": 1, "Hirshfeld_charge_e": 0.64, "Hirshfeld_spin": 0.72}, {"part": "H", "count": 1, "distances_Å": {"Ge–H": 2.126}, "Hirshfeld_charge_e": 0.09, "Hirshfeld_spin": 0.01}, {"part": "H", "count": 1, "distances_Å": {"Ge–H": 2.178}, "Hirshfeld_charge_e": 0.1, "Hirshfeld_spin": 0.02}, {"part": "H", "count": 1, "distances_Å": {"Ge–H": 1.543}, "Hirshfeld_charge_e": 0.02, "Hirshfeld_spin": 0.09}, {"part": "Me", "count": 1, "distances_Å": {"Ge–C": 1.933}, "Hirshfeld_charge_e": 0.14, "Hirshfeld_spin": 0.16}], "angles_degrees": {"C–Ge–H": [97, 99, 121], "H–Ge–H": [20, 81, 98]}, "zero_point_energy_eV": 1.55, "harmonic_wavenumbers_cm⁻¹": "112 211 259 509 549 562 605 763 839 879 1266 1416 1441 2129 3059 3151 3195 4057", "atoms_Å": "Ge 0.000 0.000 0.000; H -0.216 -1.284 1.681; H 0.549 -1.233 1.709; H 1.322 -0.587 -0.537; C -0.021 1.694 0.930; H -0.946 1.831 1.487; H 0.852 1.728 1.588; H 0.065 2.467 0.159"}}], "run_times": ["ωB97X-D3(BJ) relaxations of a neutral species, with its vibrations, and its single points in four functionals and with spin–orbit coupling, and its ions at that structure, its Hartree–Fock orbitals and its dipole in small fields, in PySCF, 5 runs (1 to 8 atoms): 6 to 171 s each on 4 vCPUs (AMD EPYC).", "CCSD(T) in a quadruple-zeta basis, in PySCF, 5 runs (7 to 8 atoms): 36 to 109 s each on 8 vCPUs (AMD EPYC, Intel Xeon).", "search over the ions' shapes, conformers and spins, with the learned potential OrbMol-v2, 4 runs (4 to 8 atoms): 16 to 37 s each on 4 vCPUs (AMD EPYC).", "ωB97X-D3(BJ) relaxations of a cation, with its vibrations, and its single points in four functionals and with spin–orbit coupling, in PySCF, 5 runs (1 to 8 atoms): 4 to 216 s each on 4 vCPUs (AMD EPYC).", "ωB97X-D3(BJ) relaxations of an anion, in PySCF (8 atoms): 206 s on 4 vCPUs (AMD EPYC).", "ωB97X-D3(BJ) relaxations of a cation, with a single point in ωB97M-V, in PySCF (8 atoms): 33 s on 4 vCPUs (AMD EPYC).", "ωB97X-D3(BJ) relaxations of an anion, with its vibrations, and its single points in four functionals and with spin–orbit coupling, in PySCF, 4 runs (1 to 7 atoms): 4 to 206 s each on 4 vCPUs (AMD EPYC).", "CCSD(T) in a quadruple-zeta basis, in PySCF, 9 runs (1 to 4 atoms): 4 to 35 s each on 4 vCPUs (AMD EPYC)."]}